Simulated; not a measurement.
{"formula": "Rb2Pt3S4", "space_group": "Fmmm", "property": "point defect", "of": {"defect": "interstitial S"}, "method": {"name": "r²SCAN+rVV10 supercell at one k-point, searched from several starting structures in PBEsol, corrected for its size, and set against HSE06's band edges", "program": "VASP 6.6.1, with our DFT code for the band edges and the permittivity, and pydefect 0.10.1 for the correction"}, "notes": ["Charges from 0 to −2 were calculated, in a supercell of 54 atoms whose images lie 10.9 Å apart. There, at one mean-value k-point, away from Γ, VASP relaxed nine defect structures with PBEsol, and then, with r²SCAN+rVV10, the best at each charge that the defect held. A relaxation stops, often at its first step in the second functional, once it is predicted to gain under 4 meV more in the first or 8 meV in the second, and that gain is counted. One that runs out of steps may have up to 50 meV left. The size correction (after Kumagai and Oba) uses a static permittivity of 6.9 to 10.1 by axis.", "The remaining notes are on the crystal's structure and ground state.", "The gap in r²SCAN+rVV10 is typically 20 to 30% too narrow, by our tests."], "caution": "Some of these results are doubtful; see the notes after them.", "values": {"host_band_gap_eV": 2.37, "stable_charges": [0], "further_charges_may_be_stable": true, "transition_levels": [], "formation_energy_with_fermi_level_at_valence_band_top_eV": {"0": 1.79, "-1": 4.26, "-2": 6.87}, "formation_energy_with_fermi_level_in_mid_gap_eV": 1.79, "growth_for_these_energies": {"favours_the_defect": "most", "chemical_potentials_from_elements_at_0_K_eV": {"S": -0.89}, "in_equilibrium_with": ["the phases into which the crystal would decompose, in its place", "solid PtS from the Materials Project", "solid Rb₂PtS₂ from the Materials Project", "solid RbPt₂S₃ (structure by analogy)"]}, "opposite_growth": {"chemical_potentials_from_elements_at_0_K_eV": {"S": -1.03}, "in_equilibrium_with": ["the phases into which the crystal would decompose, in its place", "elemental Pt", "solid PtS from the Materials Project"], "adds_to_formation_energy_eV": 0.15}}, "structure": {"cell": {"a": 6.344, "b": 10.894, "c": 12.715}, "sites": [["Rb", "8i", 0, 0, 0.3479], ["Pt", "4a", 0, 0, 0], ["Pt", "8e", 0.25, 0.25, 0], ["S", "16m", 0, 0.1671, 0.1172]], "relaxed_in": "r²SCAN+rVV10", "starting_structure": "a measured one from the Crystallography Open Database"}, "ground_state": {"method": "r²SCAN+rVV10", "program": "our DFT code", "energy_above_hull_meV_per_atom": 16, "magnetic_order": "none"}, "notes_on_the_results": {"notes": ["Aligned by the mean electrostatic potential, HSE06's valence-band top lies 0.49 eV below r²SCAN+rVV10's, and its conduction-band bottom 0.35 eV above r²SCAN+rVV10's, whose gap is 1.53 eV with the supercell's settings. These values leave out spin–orbit coupling, which narrows the ground state's gap by 0.02 eV. Unless it is said below, a deep level stays put while those edges move, so its depth changes by that edge's shift.", "The defect is neutral at every Fermi level, with no level in the gap. No negative state was found to be stable in the gap (though the crossing (0/−1) lies only 0.11 eV inside the conduction band).", "At a charge of 0, it has 1 S at 2.04 Å and 1 Pt at 2.28 Å, and one S atom has moved 0.9 Å away from it.", "At a charge of −2 it or the atoms near it can rearrange, but the best such structure that was found misses being stable by 0.34 eV where it comes nearest: it has 3 S at 2.48 to 3.02 Å and 1 Rb at 3.01 Å.", "These energies put the crystal 16 meV per atom above its competing phases of other formulas, which is within the functional's error, so it is taken as level with them, which narrows the chemical potentials' range or fixes them. From its element at 0 K, whatever else that would form, it costs 0.89 eV less.", "No run was made at a positive charge, since the search stops where PBEsol shows no level of the defect's own for more holes, so such a state isn't ruled out.", "At a charge of −1, where it isn't stable, the last carriers may be the band's own, which only so small a cell holds near the defect. Only its likeliest places were calculated, so a lower one may have been missed. Only the nearest neighbours are listed, so longer bonds may be left out.", "Another form of this crystal is 1 meV per atom lower, so this one may be unstable to a distortion that this supercell can't hold."], "on_the_method": {"known_error": "This sort of defect wasn't checked systematically, but donors' levels deeper than 0.1 eV were 0.4 eV from measured ones on average, and anion vacancies' 0.6 eV; formation energies were 0.5 eV off for Schottky and Frenkel pairs, nearly all in halides, and a like calculation of neutral oxygen vacancies was 0.8 eV off."}}, "run_times": {"this_property": ["Our DFT code, r²SCAN single point, 2 runs (9 atoms): 6 s (45 k-points) and 10 s (180 k-points) on 4 vCPUs (AMD EPYC).", "Our DFT code, r²SCAN single point with band energies, 3 runs (9 atoms, 45 k-points): from 6 s (bands at 15 k-points) to 13 s (bands at 60 k-points) on 4 vCPUs (AMD EPYC), summing to 27 s.", "Our DFT code, HSE06 single point with band energies (9 atoms, 45 k-points, bands at 6 k-points): 73 s on 16 vCPUs (Intel Xeon).", "Our DFT code, r²SCAN single point with band energies (9 atoms, 5×5×5 k-mesh, bands at 4 k-points): 12 s on 4 vCPUs (Intel Xeon).", "Our DFT code, r²SCAN DFPT Γ-point phonons, permittivity and Born charges with their ground state (9 atoms, 105 k-points, further k-points of its own for the field's response): 27 s on 16 vCPUs (AMD EPYC).", "pydefect, finite-size charge corrections, 6 runs: 2 to 3 s each on 4 vCPUs, summing to 15 s.", "Its runs, timed or not, include those on the perfect crystal, and any on an element, but not those behind its hull of competing phases."]}}